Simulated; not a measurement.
{"formula": "NiCoTe4", "space_group": "P2/m", "property": "electric field gradients and quadrupole couplings", "method": {"name": "r²SCAN+rVV10", "program": "our DFT code", "known_error": "In our tests on 74 crystals, 83 quadrupole couplings of various elements lay typically 10% from the measured ones, and within 25% four times in five, though small ones can be far off."}, "notes": ["The gradients are for atoms at rest. Vzz is the tensor's principal value of largest size. A coupling is the size of eQVzz/h, for the isotope's tabulated quadrupole moment Q (Stone, IAEA, INDC(NDS)-0833, 2021). A site's number counts its element's sites in the structure's order.", "Spin–orbit coupling is left out, which can move the gradients at and beside Te. In our tests it moved some heavy elements' by next to nothing, and Bi's in Bi₂Se₃ by over half.", "The gradient at Ni is less sure than the known error says. In our repeats of gradients over 0.3 × 10²¹ V/m² that passed our other checks, our DFT code's and VASP's sizes differed by over a quarter at 17 of 48 sites of Ni and 12 of 44 of Ir, against 4% of all others."], "caution": "Some of these results are doubtful; see the notes after them.", "structure": {"cell": {"a": 5.396, "b": 3.811, "c": 6.614, "beta": 90.61}, "sites": [["Ni", "1a", 0, 0, 0], ["Co", "1f", 0, 0.5, 0.5], ["Te", "2m", 0.243, 0, 0.3412], ["Te", "2n", 0.2353, 0.5, 0.8316]], "relaxed_in": "r²SCAN+rVV10", "starting_structure": "a calculated one from the Materials Project"}, "values": {"sites": {"Ni": {"Vzz_1e21_V_per_m2": 1.04, "asymmetry": 0.37, "isotope": "61Ni", "quadrupole_coupling_size_MHz": 4.08, "highest_NQR_line_MHz": 2.08}, "Co": {"Vzz_1e21_V_per_m2": 2.24, "asymmetry": 0.17, "Vzz_axis": "along a", "isotope": "59Co", "quadrupole_coupling_size_MHz": 22.7, "highest_NQR_line_MHz": 4.86}, "Te1": {"Vzz_1e21_V_per_m2": 16.3, "asymmetry": 0.14}, "Te2": {"Vzz_1e21_V_per_m2": 11.6, "asymmetry": 0.95}}}, "ground_state": {"method": "r²SCAN+rVV10", "program": "our DFT code", "energy_above_hull_meV_per_atom": 0, "magnetic_order": "none"}, "notes_on_the_results": {"notes": ["By Löwdin's projections, Co's d orbitals hold 8.00 electrons, and dxy + dx²−y² − (dxz + dyz)/2 − dz² is +0.03, with z along the axis of Vzz. These counts move charge from anions to cations, so they compare only between sites with like neighbours, and to about 0.03 electron. A positive imbalance makes Vzz more positive, but uneven p orbitals, which aren't counted, often outweigh it.", "At Ni, Te1 and Te2, a coarser mesh of k-points may change the gradient by up to a quarter, or by 0.04 × 10²¹ V/m² where it is small.", "Where the asymmetry is near 1, Vzz's sign and axis say little.", "The remaining notes are on the crystal's structure and ground state.", "Only estimates put some other structures of this formula higher, so one may still be lower. They rest partly on a stored DFT result in our DFT code's r²SCAN, shifted by a fit to the scale of our DFT code's r²SCAN+rVV10, and partly on a structure that a learned potential relaxed, and DFT didn't."]}, "run_times": {"this_property": ["Our DFT code, r²SCAN+rVV10 single point with electric field gradients, 2 runs (6 atoms): 18 s (1,344 k-points) and 31 s (2,912 k-points) on 16 vCPUs (AMD EPYC).", "Our DFT code, r²SCAN+rVV10 single point (6 atoms, 648 k-points): 21 s on 16 vCPUs (AMD EPYC).", "Together these used 19 vCPU-minutes."]}}